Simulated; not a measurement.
{"material": "amorphous SiO₂/largely crystalline HfO₂ with an oxide layer of 75% Ta and 25% In", "family": "dipole layers between amorphous silica and largely crystalline hafnia", "design": {"dopant": "In", "codopant": "Ta", "share": 75}, "added_cations_1e14_per_cm2": {"In": 1.81, "Ta": 5.44}, "method": "Learned potentials made this structure. NEP89 quenched the two films, and PET-MAD relaxed them, and then, with every mass set to 25 u, melted the middle of the stack at 5000 K, held it at 3200 K for 4.5 ps, cooled it to 1400 K in 9 ps and then to 100 K, and relaxed it. r²SCAN at 500 eV (PAW, Γ point, dipole correction) then relaxed it for up to 12 steps, towards 0.12 eV/Å. Atoms tagged 0 stayed where the potentials put them, and those tagged 2 moved as one body. The undoped stacks' and crystalline oxides' values were calculated beforehand in the DFT code, with the same PAW files. A threshold shift is the vacuum step of a blank, which is the same stack with a layer of HfO₂, less this stack's.", "check_against_measurements": "This method missed its check: for six elements, differences between mean shifts were 0.32 V off, where 0.25 was allowed and predicting no change gives 0.44. That supports a large change's direction, and not its size. The other quantities are unchecked. No measured shift was compared for In.", "limits": "There is no silicon channel, gate metal or fixed charge, and the layer was put at the interface by hand. The potentials have no explicit long-range electrostatics. PET-MAD's energies favour large dipoles more than r²SCAN's do, so it probably exaggerates differences between layers. The slab's free faces can set its gap. The melt's height is fixed by an assumed volume for each oxide, which the added thickness mostly repeats.", "note": "This is one small glass. Its step scatters from glass to glass by 0.6 to 1.2 V, depending on the layer, so only the mean of many is a prediction. A state's shares are as the DFT code divides it among the atoms, and another division would give other shares.", "zero_of_the_shifts": "The blank only adds HfO₂ to HfO₂, which should shift nothing, yet its vacuum step lies 0.26 ± 0.05 V from that of the stack with no layer, for an unknown cause. So the zero of these shifts is unsure by about that much, and those from the blank were mostly more negative than the measured ones. This layer's mean shift is negative from the blank and positive from the stack with no layer, so the calculation doesn't show which way it moves a threshold.", "threshold_shift_of_all_cells_V": {"mean": -0.148, "standard_error": 0.063, "cells": 125, "mean_from_the_stack_with_no_layer": 0.108}, "r2SCAN": {"vacuum_step_hafnia_less_silica_eV": -2.163, "slab_gap_eV": 3.476, "highest_filled_state_shares": {"O": 0.94, "Si": 0.03, "Hf": 0.0, "Ta": 0.01, "In": 0.01}, "lowest_empty_state_shares": {"O": 0.46, "Si": 0.02, "Hf": 0.07, "Ta": 0.1, "In": 0.34}, "threshold_shift_V": 0.794, "largest_force_left_eV_per_angstrom": 0.115, "dopants": {"In": {"effective_coordination_number": 4.2, "oxygen_bond_angstrom": 2.125, "share_of_its_oxygens_on_Si": 0.44, "share_of_its_oxygens_on_Hf": 0.22}, "Ta": {"effective_coordination_number": 4.79, "oxygen_bond_angstrom": 1.932, "share_of_its_oxygens_on_Si": 0.15, "share_of_its_oxygens_on_Hf": 0.54}}, "Si_O_Si_bridges": 43, "oxygens_on_one_Si": 10, "O_O_bonds": 0}, "structure_from_the_learned_potentials": {"cell_angstrom": [10.5, 10.5, 30.0], "elements": "O O Si O O O O Si Si O O Si O O O Si O O Si Si Si O O Si O O O Si O O Si Si O O O O O Si Si O O O Si Si O O Si O O Si O O O O O O O O O Si O Si Si O O O O Si Si O O Si Hf O O O Hf Hf O O O Hf O Hf O Hf Hf O O Hf Hf O O O O Hf O O O O Hf Hf O Hf Hf O O O O O O O O O Hf Hf Hf Hf O O O O O Hf O O Hf O O O O Hf O O O Hf Hf O O O Hf O O O Ta O O O O In Ta O Ta O O Ta O Ta O O O O O O O O O Ta O In", "tags": "10001011101011000110110111110011001110110101000100010101111001010000100011221212111121222222212221121212211211221112122212211111111212221122122111111111111111111111111111", "positions_angstrom": [[9.852, 2.518, 11.024], [0.514, 7.755, 8.212], [7.578, 5.099, 6.251], [5.448, 2.96, 7.605], [0.869, 6.647, 11.992], [6.96, 9.418, 6.034], [9.252, 4.952, 12.079], [9.429, 3.35, 12.363], [2.605, 0.561, 9.635], [1.35, 4.02, 5.667], [4.369, 9.419, 12.915], [0.034, 3.964, 6.651], [1.21, 1.312, 9.856], [7.466, 2.097, 16.838], [3.249, 5.728, 5.897], [6.077, 6.374, 8.505], [7.47, 6.648, 5.677], [9.819, 6.208, 9.89], [10.163, 1.097, 10.295], [3.808, 7.034, 6.661], [6.75, 2.221, 11.975], [8.087, 2.579, 12.868], [5.039, 7.69, 5.832], [8.585, 9.235, 11.504], [2.497, 6.752, 14.903], [7.79, 9.218, 10.093], [6.799, 0.943, 10.972], [5.755, 4.576, 10.715], [6.71, 7.757, 7.938], [0.316, 5.029, 7.842], [6.564, 10.262, 9.89], [4.0, 9.327, 11.363], [4.504, 6.445, 8.035], [2.979, 3.756, 7.738], [9.811, 10.33, 11.282], [3.062, 0.116, 11.104], [4.733, 6.058, 16.575], [4.164, 3.02, 8.562], [9.844, 6.353, 11.502], [7.545, 9.593, 12.695], [4.05, 3.232, 5.414], [1.949, 6.075, 9.712], [5.555, 2.891, 5.999], [4.493, 5.625, 13.157], [9.461, 0.794, 8.845], [3.743, 1.508, 8.97], [9.966, 0.881, 7.315], [5.204, 9.438, 10.274], [0.534, 10.145, 7.003], [2.902, 4.169, 6.147], [2.411, 9.718, 8.742], [6.165, 6.006, 10.051], [6.595, 4.036, 5.487], [5.482, 2.12, 12.961], [0.008, 2.388, 7.039], [5.66, 5.018, 12.263], [9.043, 7.708, 11.895], [3.199, 5.598, 12.153], [3.111, 7.977, 11.132], [0.559, 6.25, 8.853], [9.084, 4.483, 6.085], [5.605, 7.395, 16.963], [1.488, 8.949, 7.657], [4.498, 3.935, 9.882], [8.576, 0.774, 6.505], [6.12, 1.372, 5.824], [6.996, 5.216, 7.786], [7.029, 0.372, 6.76], [2.304, 6.579, 11.23], [2.605, 8.134, 6.771], [6.599, 0.377, 8.384], [6.583, 7.89, 6.313], [1.797, 2.329, 19.212], [3.219, 7.345, 19.056], [6.567, 5.54, 24.578], [1.648, 0.292, 22.772], [4.581, 3.705, 20.454], [2.759, 9.039, 23.054], [8.509, 5.464, 20.753], [9.424, 3.79, 22.573], [0.756, 6.997, 19.775], [2.082, 5.557, 19.248], [5.352, 9.017, 20.674], [9.495, 3.58, 20.482], [4.124, 2.042, 24.542], [1.731, 8.82, 19.236], [0.172, 0.288, 24.159], [4.178, 0.292, 22.578], [9.373, 2.041, 24.533], [2.762, 2.042, 23.063], [8.008, 5.539, 23.05], [9.371, 5.544, 24.529], [6.568, 9.035, 24.578], [2.958, 2.099, 20.949], [1.315, 2.04, 24.586], [5.423, 0.286, 24.163], [4.175, 3.789, 22.579], [10.375, 9.324, 19.852], [2.743, 9.26, 20.891], [6.894, 3.787, 22.771], [4.712, 7.198, 20.42], [5.422, 7.287, 24.156], [8.638, 6.811, 18.549], [5.422, 3.788, 24.164], [8.01, 2.039, 23.056], [0.86, 4.09, 19.996], [3.238, 5.505, 20.928], [1.645, 3.79, 22.773], [5.494, 1.845, 20.24], [1.986, 5.437, 17.286], [9.422, 7.288, 22.567], [6.895, 0.288, 22.769], [10.089, 4.93, 16.014], [9.257, 9.545, 14.986], [7.212, 5.292, 18.911], [0.17, 3.79, 24.162], [3.794, 10.446, 17.091], [2.758, 5.541, 23.056], [1.314, 5.542, 24.58], [9.426, 0.293, 22.571], [8.592, 6.628, 14.575], [4.173, 7.287, 22.572], [6.567, 2.036, 24.582], [4.326, 0.174, 20.442], [4.74, 1.895, 16.821], [8.252, 2.076, 21.046], [8.996, 0.247, 20.419], [5.301, 0.041, 18.448], [8.678, 3.624, 18.685], [2.043, 9.304, 17.281], [2.343, 3.461, 15.4], [0.17, 7.289, 24.153], [5.781, 5.434, 20.506], [1.641, 7.29, 22.761], [4.125, 9.037, 24.528], [8.008, 9.038, 23.048], [3.509, 8.644, 14.487], [7.018, 7.774, 16.228], [6.892, 7.289, 22.761], [1.316, 9.036, 24.578], [9.353, 7.445, 20.294], [9.374, 9.04, 24.524], [4.123, 5.542, 24.534], [10.389, 1.679, 19.701], [0.252, 9.309, 15.973], [7.422, 5.236, 16.921], [10.158, 0.151, 17.315], [7.944, 0.811, 18.797], [9.608, 2.064, 15.654], [7.655, 8.416, 14.27], [8.814, 6.356, 16.366], [6.826, 3.394, 10.813], [9.301, 1.819, 17.555], [5.92, 3.662, 18.707], [2.785, 0.528, 18.893], [0.408, 3.386, 15.436], [4.278, 4.484, 14.357], [6.182, 1.826, 18.17], [10.293, 7.666, 16.705], [3.665, 0.294, 15.131], [4.594, 8.625, 16.401], [0.077, 3.32, 13.553], [4.801, 7.051, 13.834], [0.678, 2.706, 17.436], [3.239, 3.755, 18.937], [5.901, 7.096, 18.552], [8.136, 8.967, 20.926], [3.15, 5.365, 15.831], [1.569, 9.201, 14.621], [4.375, 2.27, 14.643]]}, "structure_after_r2SCAN": {"cell_angstrom": [10.5, 10.5, 30.0], "elements": "O O Si O O O O Si Si O O Si O O O Si O O Si Si Si O O Si O O O Si O O Si Si O O O O O Si Si O O O Si Si O O Si O O Si O O O O O O O O O Si O Si Si O O O O Si Si O O Si Hf O O O Hf Hf O O O Hf O Hf O Hf Hf O O Hf Hf O O O O Hf O O O O Hf Hf O Hf Hf O O O O O O O O O Hf Hf Hf Hf O O O O O Hf O O Hf O O O O Hf O O O Hf Hf O O O Hf O O O Ta O O O O In Ta O Ta O O Ta O Ta O O O O O O O O O Ta O In", "tags": "10001011101011000110110111110011001110110101000100010101111001010000100011221212111121222222212221121212211211221112122212211111111212221122122111111111111111111111111111", "positions_angstrom": [[9.829, 2.472, 10.999], [0.514, 7.755, 8.212], [7.578, 5.099, 6.251], [5.448, 2.96, 7.605], [0.924, 6.551, 11.99], [6.96, 9.418, 6.034], [9.288, 4.892, 12.066], [9.425, 3.29, 12.34], [2.625, 0.549, 9.643], [1.35, 4.02, 5.667], [4.412, 9.268, 12.858], [0.034, 3.964, 6.651], [1.222, 1.266, 9.906], [7.582, 1.804, 16.749], [3.249, 5.728, 5.897], [6.077, 6.374, 8.505], [7.47, 6.648, 5.677], [9.836, 6.197, 9.902], [10.164, 1.051, 10.295], [3.808, 7.034, 6.661], [6.76, 2.146, 11.933], [8.068, 2.551, 12.847], [5.039, 7.69, 5.832], [8.598, 9.173, 11.496], [2.61, 6.54, 14.847], [7.826, 9.142, 10.068], [6.868, 0.842, 10.974], [5.802, 4.514, 10.673], [6.71, 7.757, 7.938], [0.316, 5.029, 7.842], [6.604, 10.194, 9.862], [4.032, 9.266, 11.306], [4.504, 6.445, 8.035], [2.979, 3.756, 7.738], [9.809, 10.283, 11.28], [3.136, 0.094, 11.095], [4.798, 5.802, 16.53], [4.164, 3.02, 8.562], [9.888, 6.293, 11.511], [7.538, 9.467, 12.687], [4.05, 3.232, 5.414], [1.958, 6.041, 9.683], [5.555, 2.891, 5.999], [4.591, 5.528, 13.105], [9.461, 0.794, 8.845], [3.743, 1.508, 8.97], [9.966, 0.881, 7.315], [5.238, 9.366, 10.222], [0.534, 10.145, 7.003], [2.902, 4.169, 6.147], [2.411, 9.718, 8.742], [6.181, 5.97, 10.045], [6.595, 4.036, 5.487], [5.474, 2.006, 12.895], [0.008, 2.388, 7.039], [5.77, 4.919, 12.235], [9.093, 7.653, 11.916], [3.31, 5.595, 12.088], [3.09, 7.957, 11.064], [0.559, 6.25, 8.853], [9.084, 4.483, 6.085], [5.675, 7.144, 16.893], [1.488, 8.949, 7.657], [4.501, 3.923, 9.883], [8.576, 0.774, 6.505], [6.12, 1.372, 5.824], [6.996, 5.216, 7.786], [7.029, 0.372, 6.76], [2.343, 6.532, 11.19], [2.605, 8.134, 6.771], [6.599, 0.377, 8.384], [6.583, 7.89, 6.313], [1.893, 2.033, 19.127], [3.301, 7.037, 18.935], [6.696, 5.224, 24.488], [1.776, -0.024, 22.682], [4.678, 3.42, 20.354], [2.888, 8.723, 22.964], [8.621, 5.16, 20.676], [9.553, 3.474, 22.483], [0.845, 6.69, 19.661], [2.17, 5.257, 19.129], [5.453, 8.724, 20.59], [9.599, 3.28, 20.388], [4.253, 1.726, 24.452], [1.828, 8.521, 19.133], [0.301, -0.027, 24.069], [4.306, -0.023, 22.488], [9.502, 1.726, 24.443], [2.89, 1.726, 22.973], [8.137, 5.223, 22.96], [9.5, 5.229, 24.439], [6.697, 8.719, 24.488], [3.052, 1.794, 20.859], [1.444, 1.724, 24.496], [5.552, -0.03, 24.073], [4.304, 3.473, 22.489], [10.483, 9.018, 19.761], [2.856, 8.923, 20.8], [7.023, 3.471, 22.681], [4.787, 6.914, 20.318], [5.551, 6.971, 24.066], [8.71, 6.535, 18.472], [5.551, 3.472, 24.074], [8.139, 1.723, 22.966], [0.971, 3.782, 19.917], [3.331, 5.198, 20.826], [1.774, 3.474, 22.683], [5.583, 1.553, 20.167], [2.02, 5.088, 17.173], [9.551, 6.973, 22.477], [7.024, -0.028, 22.679], [10.108, 4.632, 15.971], [9.276, 9.144, 14.892], [7.308, 5.007, 18.83], [0.299, 3.474, 24.072], [3.869, 10.172, 17.026], [2.887, 5.226, 22.966], [1.443, 5.226, 24.49], [9.555, -0.022, 22.481], [8.592, 6.314, 14.473], [4.302, 6.971, 22.482], [6.696, 1.72, 24.492], [4.426, -0.123, 20.356], [4.85, 1.615, 16.739], [8.376, 1.766, 20.961], [9.103, -0.061, 20.322], [5.382, -0.23, 18.372], [8.77, 3.342, 18.609], [2.106, 9.019, 17.175], [2.45, 3.173, 15.282], [0.298, 6.973, 24.064], [5.874, 5.152, 20.418], [1.77, 6.974, 22.672], [4.254, 8.722, 24.438], [8.137, 8.722, 22.958], [3.565, 8.463, 14.412], [7.082, 7.498, 16.148], [7.021, 6.973, 22.671], [1.445, 8.72, 24.488], [9.461, 7.144, 20.199], [9.503, 8.724, 24.434], [4.252, 5.226, 24.444], [10.479, 1.375, 19.586], [0.287, 8.986, 15.853], [7.469, 4.96, 16.851], [10.195, -0.178, 17.208], [8.034, 0.523, 18.717], [9.753, 1.765, 15.551], [7.619, 8.085, 14.11], [8.846, 6.087, 16.261], [6.831, 3.29, 10.734], [9.409, 1.512, 17.459], [6.024, 3.365, 18.636], [2.854, 0.204, 18.831], [0.495, 3.138, 15.361], [4.321, 4.344, 14.245], [6.288, 1.538, 18.082], [10.381, 7.333, 16.607], [3.682, 0.055, 15.091], [4.673, 8.382, 16.346], [0.096, 3.193, 13.503], [4.972, 6.926, 13.821], [0.778, 2.405, 17.359], [3.338, 3.449, 18.831], [5.975, 6.84, 18.48], [8.254, 8.666, 20.844], [3.239, 5.128, 15.743], [1.604, 8.944, 14.5], [4.364, 2.049, 14.575]]}, "run_times": ["melt and quench of 2 cells with the learned potential PET-MAD, 64 runs (170 atoms): 2,376 to 5,275 s each on 4 vCPUs (AMD EPYC, Intel Xeon).", "r²SCAN relaxation, 128 runs (170 atoms): 103 to 959 s each on 16 vCPUs (AMD EPYC, Intel Xeon).", "HSE06 single point, 4 runs (170 atoms): 453 to 756 s each on 16 vCPUs (AMD EPYC, Intel Xeon)."]}